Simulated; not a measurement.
{"formula": "W2SeS3", "space_group": "Pm", "property": "refractive index and optical absorption", "method": {"name": "r²SCAN with spin–orbit coupling, by independent particles, with the shift that would give HSE06's gap without the coupling, and without excitons, local fields or phonons", "program": "dft", "known_error": "In our tests it missed 15 measured gaps of compounds of Tl, Pb or Bi by 0.4 eV on average, mostly too low, and eight refractive indices were 4% too high."}, "notes": ["Each transition is smeared by 0.1 eV, which limits how well an onset is placed.", "Local fields would lower the index and the absorption most for light polarised perpendicular to its layers. In our tests on four layered semiconductors, that index less the one within the layers was 0.2 to 0.6 too high, so a large birefringence may be half the real one, and a small one many times too small or of the wrong sign.", "The onsets share the error of HSE06's gap. In our tests on 150 semiconductors to which it gave 1 to 4 eV, HSE06 missed the measured gap by 0.3 eV on average, and was up to about 1 eV too narrow in ionic ones.", "The remaining notes are on the crystal's structure and ground state.", "The gap in r²SCAN+rVV10 is typically 20 to 30% too narrow, by our tests.", "With spin–orbit coupling a gap in r²SCAN+rVV10 is usually too narrow, so it needn't be nearer the real one than the gap without."], "caution": "Some of these results are doubtful; see the notes after them.", "values": {"refractive_index_at_long_wavelengths": 3.34, "electronic_permittivity": 11.1, "refractive_index_at_589_nm": 4.02, "refractive_index_at_589_nm_by_polarisation": {"perpendicular to the ab plane": 3.05, "along b": 4.43, "along a": 4.43}, "birefringence_at_long_wavelengths": 0.701, "birefringence_at_589_nm": 1.384, "abbe_number": null, "onset_of_direct_absorption_at_1_per_μm_eV": 1.94, "onset_above_band_gap_eV": 0.54, "onset_of_direct_absorption_at_10_per_μm_eV": 2.42, "direct_absorption_at_589_nm_per_μm": 6.3, "efficiency_of_an_ideal_solar_cell_0.5_μm_thick_by_direct_absorption_percent": 16.5}, "structure": {"cell": {"a": 5.544, "b": 3.204, "c": 7.343, "beta": 120.31}, "sites": [["W", "1a", 0, 0, 0], ["W", "1b", 0.4943, 0.5, 0.9994], ["Se", "1a", 0.8442, 0, 0.2696], ["S", "1a", 0.5032, 0, 0.758], ["S", "1b", -0.0016, 0.5, 0.7539], ["S", "1b", 0.3274, 0.5, 0.2443]], "relaxed_in": "r²SCAN+rVV10", "starting_structure": "a calculated one from the Open Quantum Materials Database"}, "ground_state": {"method": "r²SCAN+rVV10", "program": "dft", "energy_above_hull_meV_per_atom": 3, "magnetic_order": "none"}, "notes_on_the_results": {"notes": ["Every transition is moved up by 0.38 eV, which without the coupling would make the least direct gap 2.14 eV, as in HSE06. The coupling narrows r²SCAN's least direct gap by 0.32 eV, to 1.45 eV, which the shift makes 1.82 eV. It narrows r²SCAN's band gap by 0.13 eV, and the same change turns the 1.53 eV in HSE06 into 1.41 eV.", "The absorption at 589 nm is rough: near that height above the edge, a sum on this k-mesh without the coupling is up to 20% off the converged absorption. The absorption that is given below without the coupling is the converged one.", "Some polarisation reaches 1 per μm at 1.92 eV, and at 2.79 eV all of them do, a spread of 0.87 eV. The first polarisation lies along a and the last perpendicular to the ab plane, 89° apart.", "Up to 9 eV, the mean ε₂, smoothed, has peaks of 14 at 3.2 eV and 12 at 6.1 eV.", "Light of 589 nm lies above the direct gap, so the index there is the real part of a complex one, which we haven't tested and which can change fast with the wavelength. The mean index rises by 0.2321 from 656 to 486 nm, for an Abbe number of 13.0, which doesn't count, since the crystal absorbs at or near those wavelengths.", "Sunlight (AM1.5G) offers 32.6 mA/cm² above the band gap of 1.41 eV, of which a film 500 nm thick on a mirror, with no reflection at its front, absorbs 16.4 by direct transitions. With only the radiative loss of a perfect absorber with that gap, a film's efficiency would be 16.5%. With so indirect a gap a real film also absorbs with a phonon's help, as silicon does, and could be far more efficient.", "Without the coupling, by the same functional and shift, absorption would reach 1 per μm at 2.15 eV, which is 0.62 eV above its band gap of 1.53 eV; the spread between polarisations would be 0.79 eV; the index at 589 nm would be 3.97; a film's efficiency would be 12.7%.", "The remaining notes are on the crystal's structure and ground state.", "The crystal's relaxation moved far from the starting structure."]}, "run_times": {"this_property": ["r²SCAN single point, 2 runs (6 atoms): 7 s (72 k-points) and 13 s (320 k-points) on 4 vCPUs (AMD EPYC).", "r²SCAN single point with band energies, 2 runs (6 atoms, 72 k-points): 9 s (bands at 40 k-points) and 18 s (bands at 165 k-points) on 4 vCPUs (AMD EPYC).", "HSE06 single point with band energies (6 atoms, 144 k-points, bands at 4 k-points): 33 s on 16 vCPUs (AMD EPYC).", "r²SCAN+SOC single point with band energies (6 atoms, 72 k-points, with a search for the band edges over many further k-points): 9 s on 16 vCPUs (AMD EPYC).", "r²SCAN+SOC single point with independent-particle optics (6 atoms, 250 k-points, 6,750-point k-mesh for the optics, 66 empty bands): 6.9 min on 32 vCPUs (AMD EPYC).", "r²SCAN single point with independent-particle optics (6 atoms, 250 k-points, 6,750-point k-mesh for the optics, 33 empty bands): 2.4 min on 16 vCPUs (AMD EPYC).", "r²SCAN single point with independent-particle optics (6 atoms, 144 k-points, 33 empty bands): 3.3 min on 4 vCPUs (AMD EPYC).", "Together these used 4.8 vCPU-hours."]}}